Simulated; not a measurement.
{"formula": "ScNi2B2", "space_group": "I4/mmm", "property": "magnetic moments under pressure", "method": {"name": "r²SCAN, from cells of slightly less and more volume with the shape and atoms relaxed, at 0 K", "program": "dft", "known_error": "In our tests of r²SCAN on three strongly magnetic metals, the net moment's fall with pressure was within 12% of the measured one in two of them, but three times too small in YFe₂, and in 29 crystals whose d ln m/d ln V was 1 or more, another meta-GGA found no magnetic order in half, and typically differed by a factor of two in the rest."}, "caution": "The crystal's structure or ground state is in some doubt; see the notes after the results.", "structure": {"cell": {"a": 3.43, "c": 8.587}, "sites": [["Sc", "2a", 0, 0, 0], ["Ni", "4d", 0, 0.5, 0.25], ["B", "4e", 0, 0, 0.3945]], "relaxed_in": "r²SCAN", "starting_structure": "a calculated one from the Alexandria database"}, "values": {"log_moment_slope_with_log_volume": 7.5, "hydrostatic_bulk_modulus_GPa": 214}, "ground_state": {"method": "r²SCAN", "program": "dft", "energy_above_hull_meV_per_atom": 17, "magnetic_order": "ferromagnetic", "kind_of_order_is_decided_in_this_method": false}, "notes_on_the_results": {"notes": ["With 2% less and more volume (steps of 0.02 in ln V), and the shape and atoms relaxed, in the same magnetic order, the pressure changes by +4.46 and −4.10 GPa, which is a bulk modulus of 214 GPa. Each 1% of volume changes a by 0.35% and c by 0.30%.", "The integral of the spin density's size, which is 0.07 μB per atom, changes by −16.47% when squeezed and by +13.54% when stretched, so d ln m/d ln V is 7.50. The net moment changes by −0.047 and +0.038 μB per formula unit.", "The remaining notes are on the crystal's structure and ground state.", "The magnetic order is undecided, since the lowest states are too close to rank with confidence. DFT often gives a metal weak moments that the real one lacks, so this one's may not be real."]}, "run_times": {"this_property": ["r²SCAN relaxation in a fixed cell, 5 runs (5 atoms, 1,600 k-points, spin-polarised): from 7 s (1 step) to 14 s (3 steps) on 16 vCPUs (AMD EPYC), summing to 48 s."]}}